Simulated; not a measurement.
{"formula": "SrCa10Mg2", "space_group": "Fmmm", "property": "Bader charges", "method": {"name": "r²SCAN, with Bader's analysis of the density", "program": "our DFT code", "known_error": "In our tests on over 100 crystals, our DFT code's and VASP's mean charges of an element differed by 0.01 e in the median, and by about 0.3 e at most, in perchlorates, where our DFT code's match a calculation with all the electrons."}, "notes": ["A Bader charge is not an oxidation state: in a salt it's usually smaller, and in an alloy it also counts how the atoms share the space.", "Our own script averages the atoms' charges, and gives any maximum of the density on a bond between two like atoms of a non-metal or metalloid to those atoms.", "Electrons between the atoms, as in an electride, count as an atom's unless the density has a maximum there."], "caution": "Some of these results are doubtful; see the notes after them.", "values": {"mean_charges_e": {"Sr": 1.19, "Ca": null, "Mg": -2.05}, "mean_basin_volumes_Å3": {"Sr": 31.7, "Ca": 33.4, "Mg": 66.0}, "electrons_outside_the_atoms_per_formula_unit": null}, "structure": {"cell": {"a": 7.002, "b": 17.487, "c": 17.745}, "sites": [["Sr", "4a", 0, 0, 0], ["Ca", "8e", 0.25, 0.25, 0], ["Ca", "16m", 0, 0.1026, 0.3877], ["Ca", "16m", 0, 0.168, 0.1817], ["Mg", "8d", 0.25, 0, 0.25]], "relaxed_in": "r²SCAN", "starting_structure": "a calculated one from the Alexandria database"}, "ground_state": {"method": "r²SCAN", "program": "our DFT code", "energy_above_hull_meV_per_atom": 75, "magnetic_order": "ferromagnetic", "kind_of_order_is_decided_in_this_method": false}, "notes_on_the_results": {"notes": ["The density has maxima away from the nuclei, whose 2.45 electrons per formula unit belong to no atom.", "Some are so faint that a small change of the density could remove them. Ca has +0.54 e with them and about +0.29 without, so its charge is not settled.", "The basins leave out 8% of the cell, where the density is under 0.001 electrons per bohr³ or belongs to no atom.", "The remaining notes are on the crystal's structure and ground state.", "The magnetic order is undecided, since no order with opposed spins was tried. DFT often gives a metal weak moments that the real one lacks, so this one's may not be real."]}, "run_times": {"this_property": ["Our DFT code, r²SCAN single point with Bader charges (13 atoms, 160 k-points, spin-polarised): 85 s on 16 vCPUs (AMD EPYC)."]}}